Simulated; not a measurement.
{"formula": "K8Sb2Se", "space_group": "Immm", "property": "Mössbauer parameters", "of": {"nucleus": "121Sb"}, "method": {"name": "r²SCAN+rVV10", "program": "dft", "known_error": "In our tests its isomer shifts missed 16 measured ones by 0.5 mm/s on average, and its quadrupole couplings missed 83 measured ones of various elements, three of them Sb's, by 10% in the median."}, "notes": ["The parameters are for atoms at rest. Velocities are for the γ ray of 37.13 keV. The coupling is eQVzz, for the ground level's tabulated quadrupole moment Q of −543 mb (Stone, IAEA, INDC(NDS)-0833, 2021).", "The isomer shift is against InSb, from the density at the nucleus by a straight line that is fitted to the measured shifts of 16 sites. In our tests that line put InSb itself at +0.47 mm/s, and not at zero. How well it ranks similar crystals hasn't been tested.", "Spin–orbit coupling is left out, which can move the gradients at and beside Sb. In our tests it moved some heavy elements' by next to nothing, and Bi's in Bi₂Se₃ by over half.", "The remaining notes are on the crystal's structure and ground state.", "Without spin–orbit coupling, a narrow gap in r²SCAN+rVV10 of a compound of Sb, Te, Hg or Tl can be too wide as well as too narrow."], "structure": {"cell": {"a": 5.894, "b": 7.898, "c": 17.799}, "sites": [["K", "4g", 0, 0.2608, 0], ["K", "4i", 0, 0, 0.1972], ["K", "8l", 0, 0.2446, 0.3565], ["Sb", "4j", 0.5, 0, 0.3234], ["Se", "2b", 0, 0.5, 0.5]], "relaxed_in": "r²SCAN+rVV10", "starting_structure": "a calculated one from the Alexandria database"}, "values": {"sites": {"Sb": {"isomer_shift_mm_per_s": 1.18, "quadrupole_coupling_mm_per_s": 2.68, "Vzz_1e21_V_per_m2": -6.11, "asymmetry": 0.16, "Vzz_axis": "along a"}}}, "ground_state": {"method": "r²SCAN+rVV10", "program": "dft", "energy_above_hull_meV_per_atom": 16, "magnetic_order": "none"}, "notes_on_the_results": {"notes": ["By Löwdin's projections, Sb's valence shell holds 1.76 s and 4.82 p electrons, of which the p orbital along the axis of Vzz holds 1.63 electrons, and the two across it 1.60 each on average. These counts move charge from anions to cations, so they compare only between sites with like neighbours, and to about 0.03 electron. In our tests an imbalance of under 0.2 electron followed the gradient poorly. In a few test crystals an s electron was worth about −19 mm/s of shift, and a p electron +1."]}, "run_times": {"this_property": ["r²SCAN+rVV10 single point with electric field gradients (11 atoms, 120 k-points): 37 s on 4 vCPUs (Intel Xeon).", "r²SCAN+rVV10 single point (11 atoms, 120 k-points): 53 s on 4 vCPUs (Intel Xeon).", "Together these used 6.0 vCPU-minutes."]}}